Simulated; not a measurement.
{"material": "monolayer ZrS₃ on Sb(01-12)", "family": "contacts to monolayer semiconductors", "design": {"channel": "ZrS3", "contact": "Sb", "face": "(01-12)"}, "system": "monolayer ZrS₃ on Sb(01-12)", "channel": "ZrS₃", "contact": "Sb", "contact_structure": "arsenic type", "contact_face": "(01-12)", "method": "One unstrained sheet on a slab of the contact, relaxed in r²SCAN+rVV10 by our DFT code, with 0.1 eV of Gaussian smearing, from a structure that the learned potential PET-MAD had chosen and relaxed. The Fermi level and the electrostatic potential are from r²SCAN+rVV10 single points in our DFT code. The work of separation is from r²SCAN+rVV10 single points on the whole and its two parts, in our DFT code. The free sheet's HSE06 band edges, from our DFT code, with corrections for spin–orbit coupling and the k-mesh from r²SCAN+rVV10 in VASP 6.6.1 (our patched build), are placed by the electrostatic potential at the sheet's innermost atoms. The values are the cells' weighted mean. The sheet can shift the work function even of this contact's underside, so that is taken from a single point on each bare slab, with the contact's atoms left in place, in r²SCAN+rVV10 in our DFT code. The change in the vacuum level is counted from that bare underside too, so it includes any change that the sheet makes by moving the contact's top atoms.", "check_against_measurements": {"summary": "Against published spectra of 18 monolayers on clean conductors (such as those of Bruix et al.), hole barriers were 0.20 eV off (root mean square, and 0.64 at worst), and the change from one channel to another 0.13 eV off, while three monolayer transistors' electron barriers (Xing et al. and Liu et al.) were 0.16 to 0.63 eV under the calculated ones. The change from one contact to another is much less sure: in those spectra it was 0.23 eV off, no better than predicting no change (0.20), and in devices, mostly of thicker flakes that were calculated as one sheet, it was 0.34 eV off against 0.42, a gain that rests on one laboratory's series, with only 5 of 14 large calculated changes measured at half their size or more. One more measured contact gave no result, as its relaxation didn't settle. A later comparison, with one spectrum each of MoSSe, WSSe, PtTe₂, phosphorene, arsenene and PbI₂ (such as that of Sakano et al.), was worse: their hole barriers were 0.38 eV off (0.73 for phosphorene), and a change of channel 0.41 eV, against 0.73 for predicting none. Beyond those, only the dichalcogenides of Mo and W, PtSe₂, InSe and GaSe were compared. The other properties, the metallic compounds and most of the other contacts weren't.", "properties": {"electron barrier": {"bar": "missed, with an error of 0.23 eV in a change of contact in spectra, against 0.20 for predicting no change, though it met the bar in devices and, over all the spectra, for a change of channel", "least_change_taken_as_resolved": "0.45 eV"}, "hole barrier": {"bar": "missed, with an error of 0.23 eV in a change of contact in spectra, against 0.20 for predicting no change, though it met the bar in devices and, over all the spectra, for a change of channel", "least_change_taken_as_resolved": "0.45 eV"}}, "failed": {"a barrier's change between two contacts, against spectra": "an error in a change of 0.23 eV, against a bar of 0.40 and 0.20 for predicting no change, though it beat that against devices"}}, "limits": "This is an ideal, clean and static contact to an undoped sheet, unlike a metal that is evaporated straight onto one. The free sheet's edges are moved rigidly, which leaves out the contact's screening of the gap and the mixing of their states. Barriers read from transistors can be far lower. Only pure Fe, Co and Ni have spin, and no charge density wave is looked for, though a contact's free top layer can relax into one. A thin slab's work function and the change in its vacuum level swing with its thickness, and the sheet can settle differently on each slab. Here the two slabs' changes are 0.33 eV apart (8.0% of the work function).", "definitions": "The electron barrier is the sheet's conduction edge less the Fermi level, and the hole barrier the Fermi level less its valence edge. The spacing is between the two facing planes of atoms. The work of separation parts the two without letting either relax.", "free_sheet": {"structure": "ZrSe₃ type", "lattice_A": [3.635, 5.155], "ionisation_energy_eV": 6.634, "electron_affinity_eV": 4.61}, "values": {"electron_barrier_eV": 0.121, "hole_barrier_eV": 1.903, "work_function_of_slab_underside_eV": 4.176, "vacuum_level_change_on_adding_sheet_eV": 0.587, "rigid_work_of_separation_J_per_m2": 0.347, "spacing_between_outer_planes_A": 3.389}, "cells": [{"contact_thickness": "8 planes", "contact_strains": [-0.0165, -0.0285], "area_A2": 112.42, "weight": 0.5, "values": {"electron_barrier_eV": 0.099, "hole_barrier_eV": 1.924, "work_function_of_slab_underside_eV": 4.001, "vacuum_level_change_on_adding_sheet_eV": 0.753, "rigid_work_of_separation_J_per_m2": 0.35, "spacing_between_outer_planes_A": 3.341}, "largest_force_eV_per_A": 0.005, "structure_from_learned_potential": {"cell_A": [[7.269, 5.155, 0.0], [-7.269, 10.31, 0.0], [0.0, 0.0, 32.491]], "symbols": ["Zr", "Zr", "S", "S", "S", "S", "S", "S", "Zr", "Zr", "S", "S", "S", "S", "S", "S", "Zr", "Zr", "S", "S", "S", "S", "S", "S", "Zr", "Zr", "S", "S", "S", "S", "S", "S", "Zr", "Zr", "S", "S", "S", "S", "S", "S", "Zr", "Zr", "S", "S", "S", "S", "S", "S", "Sb", "Sb", "Sb", "Sb", "Sb", "Sb", "Sb", "Sb", "Sb", "Sb", "Sb", "Sb", "Sb", "Sb", "Sb", "Sb", "Sb", "Sb", "Sb", "Sb", "Sb", "Sb", "Sb", "Sb", "Sb", "Sb", "Sb", "Sb", "Sb", "Sb", "Sb", "Sb", "Sb", "Sb", "Sb", "Sb", "Sb", "Sb", "Sb", "Sb", "Sb", "Sb", "Sb", "Sb", "Sb", "Sb", "Sb", "Sb"], "positions_A": [[-3.088, 19.736, 23.925], [-1.275, 22.31, 21.142], [-3.088, 21.276, 19.541], [-1.272, 20.77, 25.488], [-3.087, 23.343, 19.546], [-1.27, 23.857, 25.489], [-3.084, 22.312, 22.994], [-1.268, 24.89, 22.042], [-3.085, 24.891, 23.924], [-1.263, 27.467, 21.151], [-3.078, 26.425, 19.558], [-1.271, 25.925, 25.488], [-3.092, 28.496, 19.553], [-1.269, 29.011, 25.491], [-3.082, 27.468, 22.995], [-1.268, 30.045, 22.045], [0.549, 14.581, 23.926], [2.367, 17.157, 21.155], [0.551, 16.123, 19.553], [2.365, 15.615, 25.488], [0.54, 18.193, 19.563], [2.364, 18.702, 25.491], [0.549, 17.158, 22.998], [2.366, 19.734, 22.045], [0.547, 19.736, 23.926], [2.357, 22.312, 21.151], [0.55, 21.274, 19.547], [2.362, 20.77, 25.488], [0.539, 23.345, 19.549], [2.364, 23.856, 25.49], [0.546, 22.312, 22.994], [2.366, 24.889, 22.044], [0.548, 24.891, 23.924], [2.371, 27.467, 21.146], [0.556, 26.431, 19.548], [2.363, 25.924, 25.488], [0.548, 28.502, 19.556], [2.366, 29.011, 25.489], [0.553, 27.468, 22.995], [2.366, 30.046, 22.044], [4.183, 19.736, 23.927], [5.995, 22.313, 21.156], [4.184, 21.275, 19.556], [5.998, 20.77, 25.49], [4.172, 23.346, 19.557], [5.998, 23.856, 25.49], [4.181, 22.312, 22.997], [6.0, 24.888, 22.044], [3.808, 2.71, 16.14], [0.18, 0.125, 16.144], [1.387, 6.132, 16.147], [-2.253, 3.553, 16.159], [-1.036, 9.572, 16.155], [-4.674, 6.996, 16.144], [0.988, 3.281, 16.188], [4.628, 5.85, 16.185], [-1.429, 6.722, 16.191], [2.203, 9.301, 16.2], [-3.849, 10.162, 16.204], [-0.219, 12.739, 16.191], [-4.081, 9.993, 13.307], [-0.446, 12.571, 13.307], [0.766, 3.12, 13.307], [4.4, 5.698, 13.307], [-1.658, 6.557, 13.307], [1.977, 9.134, 13.307], [0.413, 0.293, 13.257], [4.048, 2.87, 13.257], [-2.01, 3.73, 13.257], [1.625, 6.307, 13.257], [-4.433, 7.166, 13.257], [-0.798, 9.744, 13.257], [-4.527, 7.1, 9.889], [-0.892, 9.677, 9.889], [0.319, 0.226, 9.889], [3.954, 2.804, 9.889], [-2.104, 3.663, 9.889], [1.531, 6.24, 9.889], [-0.033, 12.864, 9.931], [-3.667, 10.286, 9.931], [4.813, 5.991, 9.931], [1.179, 3.413, 9.931], [2.39, 9.427, 9.931], [-1.244, 6.85, 9.931], [2.296, 9.361, 7.06], [-1.338, 6.783, 7.06], [-0.127, 12.797, 7.06], [-3.761, 10.22, 7.06], [4.72, 5.924, 7.06], [1.085, 3.347, 7.06], [-0.479, 9.97, 7.0], [-4.114, 7.393, 7.0], [4.367, 3.097, 7.0], [0.733, 0.52, 7.0], [1.944, 6.534, 7.0], [-1.69, 3.956, 7.0]]}, "structure_after_dft": {"cell_A": [[7.269, 5.155, 0.0], [-7.269, 10.31, 0.0], [0.0, 0.0, 32.491]], "symbols": ["Zr", "Zr", "S", "S", "S", "S", "S", "S", "Zr", "Zr", "S", "S", "S", "S", "S", "S", "Zr", "Zr", "S", "S", "S", "S", "S", "S", "Zr", "Zr", "S", "S", "S", "S", "S", "S", "Zr", "Zr", "S", "S", "S", "S", "S", "S", "Zr", "Zr", "S", "S", "S", "S", "S", "S", "Sb", "Sb", "Sb", "Sb", "Sb", "Sb", "Sb", "Sb", "Sb", "Sb", "Sb", "Sb", "Sb", "Sb", "Sb", "Sb", "Sb", "Sb", "Sb", "Sb", "Sb", "Sb", "Sb", "Sb", "Sb", "Sb", "Sb", "Sb", "Sb", "Sb", "Sb", "Sb", "Sb", "Sb", "Sb", "Sb", "Sb", "Sb", "Sb", "Sb", "Sb", "Sb", "Sb", "Sb", "Sb", "Sb", "Sb", "Sb"], "positions_A": [[-3.089, 19.736, 23.953], [-1.274, 22.308, 21.183], [-3.09, 21.252, 19.613], [-1.272, 20.77, 25.523], [-3.088, 23.323, 19.572], [-1.269, 23.853, 25.519], [-3.085, 22.314, 23.051], [-1.268, 24.888, 22.072], [-3.085, 24.89, 23.949], [-1.263, 27.471, 21.199], [-3.078, 26.403, 19.656], [-1.267, 25.923, 25.519], [-3.089, 28.471, 19.567], [-1.269, 29.007, 25.529], [-3.084, 27.472, 23.059], [-1.269, 30.042, 22.087], [0.55, 14.575, 23.959], [2.366, 17.157, 21.201], [0.55, 16.158, 19.57], [2.37, 15.612, 25.525], [0.536, 18.228, 19.679], [2.362, 18.699, 25.527], [0.551, 17.149, 23.065], [2.366, 19.734, 22.085], [0.545, 19.732, 23.954], [2.358, 22.315, 21.197], [0.549, 21.288, 19.586], [2.361, 20.77, 25.527], [0.539, 23.361, 19.612], [2.362, 23.854, 25.521], [0.541, 22.308, 23.052], [2.365, 24.888, 22.073], [0.547, 24.886, 23.948], [2.37, 27.465, 21.19], [0.548, 26.469, 19.573], [2.362, 25.924, 25.521], [0.556, 28.539, 19.656], [2.371, 29.006, 25.523], [0.553, 27.461, 23.057], [2.365, 30.044, 22.08], [4.182, 19.736, 23.961], [5.997, 22.304, 21.21], [4.178, 21.236, 19.676], [6.003, 20.768, 25.528], [4.188, 23.305, 19.579], [5.996, 23.855, 25.524], [4.175, 22.316, 23.065], [5.996, 24.887, 22.08], [3.789, 2.683, 15.962], [0.162, 0.112, 15.956], [1.367, 6.125, 15.96], [-2.273, 3.541, 15.968], [-1.057, 9.555, 15.968], [-4.694, 6.978, 15.965], [1.011, 3.3, 16.262], [4.65, 5.867, 16.257], [-1.411, 6.735, 16.272], [2.22, 9.314, 16.289], [-3.84, 10.167, 16.28], [-0.208, 12.753, 16.263], [-4.081, 9.993, 13.37], [-0.446, 12.571, 13.37], [0.766, 3.12, 13.37], [4.4, 5.698, 13.37], [-1.658, 6.557, 13.37], [1.977, 9.134, 13.37], [0.413, 0.293, 13.066], [4.048, 2.87, 13.066], [-2.01, 3.73, 13.066], [1.625, 6.307, 13.066], [-4.433, 7.166, 13.066], [-0.798, 9.744, 13.066], [-4.527, 7.1, 9.75], [-0.892, 9.677, 9.75], [0.319, 0.226, 9.75], [3.954, 2.804, 9.75], [-2.104, 3.663, 9.75], [1.531, 6.24, 9.75], [-0.033, 12.864, 10.048], [-3.667, 10.286, 10.048], [4.813, 5.991, 10.048], [1.179, 3.413, 10.048], [2.39, 9.427, 10.048], [-1.244, 6.85, 10.048], [2.296, 9.361, 7.174], [-1.338, 6.783, 7.174], [-0.127, 12.797, 7.174], [-3.761, 10.22, 7.174], [4.72, 5.924, 7.174], [1.085, 3.347, 7.174], [-0.479, 9.97, 6.82], [-4.114, 7.393, 6.82], [4.367, 3.097, 6.82], [0.733, 0.52, 6.82], [1.944, 6.534, 6.82], [-1.69, 3.956, 6.82]]}}, {"contact_thickness": "10 planes", "contact_strains": [-0.0165, -0.0285], "area_A2": 112.42, "weight": 0.5, "values": {"electron_barrier_eV": 0.142, "hole_barrier_eV": 1.881, "work_function_of_slab_underside_eV": 4.35, "vacuum_level_change_on_adding_sheet_eV": 0.42, "rigid_work_of_separation_J_per_m2": 0.345, "spacing_between_outer_planes_A": 3.437}, "largest_force_eV_per_A": 0.008, "structure_from_learned_potential": {"cell_A": [[7.269, 5.155, 0.0], [-7.269, 10.31, 0.0], [0.0, 0.0, 35.673]], "symbols": ["Zr", "Zr", "S", "S", "S", "S", "S", "S", "Zr", "Zr", "S", "S", "S", "S", "S", "S", "Zr", "Zr", "S", "S", "S", "S", "S", "S", "Zr", "Zr", "S", "S", "S", "S", "S", "S", "Zr", "Zr", "S", "S", "S", "S", "S", "S", "Zr", "Zr", "S", "S", "S", "S", "S", "S", "Sb", "Sb", "Sb", "Sb", "Sb", "Sb", "Sb", "Sb", "Sb", "Sb", "Sb", "Sb", "Sb", "Sb", "Sb", "Sb", "Sb", "Sb", "Sb", "Sb", "Sb", "Sb", "Sb", "Sb", "Sb", "Sb", "Sb", "Sb", "Sb", "Sb", "Sb", "Sb", "Sb", "Sb", "Sb", "Sb", "Sb", "Sb", "Sb", "Sb", "Sb", "Sb", "Sb", "Sb", "Sb", "Sb", "Sb", "Sb", "Sb", "Sb", "Sb", "Sb", "Sb", "Sb", "Sb", "Sb", "Sb", "Sb", "Sb", "Sb"], "positions_A": [[-3.057, 19.741, 27.106], [-1.248, 22.32, 24.328], [-3.058, 21.287, 22.724], [-1.241, 20.774, 28.669], [-3.062, 23.354, 22.733], [-1.241, 23.863, 28.673], [-3.058, 22.318, 26.178], [-1.24, 24.897, 25.228], [-3.057, 24.897, 27.107], [-1.236, 27.473, 24.332], [-3.053, 26.434, 22.741], [-1.242, 25.93, 28.671], [-3.064, 28.503, 22.733], [-1.24, 29.017, 28.67], [-3.057, 27.474, 26.177], [-1.24, 30.052, 25.222], [0.577, 14.587, 27.105], [2.394, 17.165, 24.333], [0.58, 16.131, 22.73], [2.392, 15.621, 28.669], [0.568, 18.2, 22.734], [2.395, 18.707, 28.67], [0.577, 17.164, 26.175], [2.395, 19.741, 25.222], [0.577, 19.741, 27.105], [2.384, 22.321, 24.331], [0.575, 21.29, 22.73], [2.393, 20.774, 28.668], [0.566, 23.36, 22.74], [2.395, 23.861, 28.672], [0.575, 22.318, 26.178], [2.395, 24.896, 25.227], [0.577, 24.896, 27.108], [2.396, 27.474, 24.326], [0.581, 26.439, 22.73], [2.394, 25.929, 28.671], [0.571, 28.508, 22.74], [2.393, 29.018, 28.672], [0.58, 27.473, 26.177], [2.395, 30.052, 25.225], [4.212, 19.741, 27.105], [6.024, 22.32, 24.331], [4.212, 21.295, 22.718], [6.027, 20.775, 28.668], [4.199, 23.364, 22.748], [6.03, 23.861, 28.671], [4.211, 22.317, 26.176], [6.03, 24.895, 25.225], [3.795, 2.703, 19.325], [0.166, 0.119, 19.332], [1.377, 6.125, 19.332], [-2.264, 3.547, 19.355], [-1.048, 9.564, 19.358], [-4.686, 6.988, 19.335], [0.994, 3.287, 19.285], [4.633, 5.857, 19.284], [-1.425, 6.728, 19.278], [2.208, 9.307, 19.291], [-3.844, 10.166, 19.295], [-0.215, 12.744, 19.282], [-4.081, 9.993, 16.35], [-0.446, 12.571, 16.35], [0.766, 3.12, 16.35], [4.4, 5.698, 16.35], [-1.658, 6.557, 16.35], [1.977, 9.134, 16.35], [0.413, 0.293, 16.369], [4.048, 2.87, 16.369], [-2.01, 3.73, 16.369], [1.625, 6.307, 16.369], [-4.433, 7.166, 16.369], [-0.798, 9.744, 16.369], [-4.527, 7.1, 13.214], [-0.892, 9.677, 13.214], [0.319, 0.226, 13.214], [3.954, 2.804, 13.214], [-2.104, 3.663, 13.214], [1.531, 6.24, 13.214], [-0.033, 12.864, 13.135], [-3.667, 10.286, 13.135], [4.813, 5.991, 13.135], [1.179, 3.413, 13.135], [2.39, 9.427, 13.135], [-1.244, 6.85, 13.135], [2.296, 9.361, 10.003], [-1.338, 6.783, 10.003], [-0.127, 12.797, 10.003], [-3.761, 10.22, 10.003], [4.72, 5.924, 10.003], [1.085, 3.347, 10.003], [-0.479, 9.97, 10.025], [-4.114, 7.393, 10.025], [4.367, 3.097, 10.025], [0.733, 0.52, 10.025], [1.944, 6.534, 10.025], [-1.69, 3.956, 10.025], [1.85, 6.467, 7.086], [-1.784, 3.89, 7.086], [-0.573, 9.904, 7.086], [-4.207, 7.326, 7.086], [-2.996, 13.34, 7.086], [-6.63, 10.763, 7.086], [-0.925, 7.076, 7.0], [2.71, 9.654, 7.0], [-3.348, 10.513, 7.0], [0.287, 13.09, 7.0], [1.498, 3.64, 7.0], [5.133, 6.217, 7.0]]}, "structure_after_dft": {"cell_A": [[7.269, 5.155, 0.0], [-7.269, 10.31, 0.0], [0.0, 0.0, 35.673]], "symbols": ["Zr", "Zr", "S", "S", "S", "S", "S", "S", "Zr", "Zr", "S", "S", "S", "S", "S", "S", "Zr", "Zr", "S", "S", "S", "S", "S", "S", "Zr", "Zr", "S", "S", "S", "S", "S", "S", "Zr", "Zr", "S", "S", "S", "S", "S", "S", "Zr", "Zr", "S", "S", "S", "S", "S", "S", "Sb", "Sb", "Sb", "Sb", "Sb", "Sb", "Sb", "Sb", "Sb", "Sb", "Sb", "Sb", "Sb", "Sb", "Sb", "Sb", "Sb", "Sb", "Sb", "Sb", "Sb", "Sb", "Sb", "Sb", "Sb", "Sb", "Sb", "Sb", "Sb", "Sb", "Sb", "Sb", "Sb", "Sb", "Sb", "Sb", "Sb", "Sb", "Sb", "Sb", "Sb", "Sb", "Sb", "Sb", "Sb", "Sb", "Sb", "Sb", "Sb", "Sb", "Sb", "Sb", "Sb", "Sb", "Sb", "Sb", "Sb", "Sb", "Sb", "Sb"], "positions_A": [[-3.06, 19.741, 27.085], [-1.245, 22.32, 24.32], [-3.059, 21.287, 22.728], [-1.244, 20.779, 28.655], [-3.06, 23.358, 22.732], [-1.24, 23.862, 28.654], [-3.058, 22.319, 26.188], [-1.241, 24.896, 25.208], [-3.057, 24.896, 27.086], [-1.235, 27.473, 24.329], [-3.059, 26.446, 22.748], [-1.239, 25.932, 28.653], [-3.058, 28.516, 22.759], [-1.239, 29.016, 28.659], [-3.054, 27.474, 26.196], [-1.242, 30.05, 25.217], [0.578, 14.586, 27.088], [2.396, 17.169, 24.337], [0.584, 16.123, 22.764], [2.396, 15.621, 28.656], [0.568, 18.195, 22.747], [2.391, 18.707, 28.659], [0.575, 17.166, 26.198], [2.394, 19.743, 25.217], [0.574, 19.743, 27.089], [2.387, 22.319, 24.331], [0.573, 21.27, 22.762], [2.392, 20.778, 28.659], [0.573, 23.342, 22.727], [2.392, 23.862, 28.653], [0.571, 22.321, 26.19], [2.392, 24.897, 25.208], [0.576, 24.897, 27.084], [2.398, 27.475, 24.321], [0.583, 26.446, 22.731], [2.393, 25.932, 28.653], [0.58, 28.518, 22.754], [2.396, 29.015, 28.655], [0.58, 27.473, 26.189], [2.396, 30.052, 25.214], [4.211, 19.741, 27.092], [6.026, 22.316, 24.335], [4.21, 21.288, 22.741], [6.03, 20.777, 28.658], [4.209, 23.358, 22.76], [6.025, 23.863, 28.657], [4.207, 22.317, 26.195], [6.027, 24.896, 25.214], [3.782, 2.685, 19.298], [0.151, 0.104, 19.294], [1.365, 6.115, 19.302], [-2.273, 3.539, 19.321], [-1.06, 9.552, 19.325], [-4.698, 6.976, 19.313], [1.009, 3.297, 19.23], [4.648, 5.874, 19.234], [-1.409, 6.737, 19.241], [2.223, 9.316, 19.247], [-3.832, 10.173, 19.248], [-0.202, 12.748, 19.234], [-4.081, 9.993, 16.317], [-0.446, 12.571, 16.317], [0.766, 3.12, 16.317], [4.4, 5.698, 16.317], [-1.658, 6.557, 16.317], [1.977, 9.134, 16.317], [0.413, 0.293, 16.348], [4.048, 2.87, 16.348], [-2.01, 3.73, 16.348], [1.625, 6.307, 16.348], [-4.433, 7.166, 16.348], [-0.798, 9.744, 16.348], [-4.527, 7.1, 13.236], [-0.892, 9.677, 13.236], [0.319, 0.226, 13.236], [3.954, 2.804, 13.236], [-2.104, 3.663, 13.236], [1.531, 6.24, 13.236], [-0.033, 12.864, 13.113], [-3.667, 10.286, 13.113], [4.813, 5.991, 13.113], [1.179, 3.413, 13.113], [2.39, 9.427, 13.113], [-1.244, 6.85, 13.113], [2.296, 9.361, 10.005], [-1.338, 6.783, 10.005], [-0.127, 12.797, 10.005], [-3.761, 10.22, 10.005], [4.72, 5.924, 10.005], [1.085, 3.347, 10.005], [-0.479, 9.97, 10.075], [-4.114, 7.393, 10.075], [4.367, 3.097, 10.075], [0.733, 0.52, 10.075], [1.944, 6.534, 10.075], [-1.69, 3.956, 10.075], [1.85, 6.467, 7.162], [-1.784, 3.89, 7.162], [-0.573, 9.904, 7.162], [-4.207, 7.326, 7.162], [-2.996, 13.34, 7.162], [-6.63, 10.763, 7.162], [-0.925, 7.076, 7.008], [2.71, 9.654, 7.008], [-3.348, 10.513, 7.008], [0.287, 13.09, 7.008], [1.498, 3.64, 7.008], [5.133, 6.217, 7.008]]}}], "notes_on_the_results": {"notes": ["in the first cell, the slab no longer has its crystal's structure, since two of its planes that were built 0.21 Å apart have changed places, and lie 0.31 Å apart", "in the second cell, the slab no longer has its crystal's structure, since two of its planes that were built 0.21 Å apart have changed places, and lie 0.07 Å apart", "in the slab's own method the sheet's conduction edge lies at −0.09 eV from the Fermi level, so with 0.1 eV of smearing electrons enter that band and hold the Fermi level there; the electron barrier uses HSE06's edge with its spin–orbit shift, which lies at +0.21 eV from that one"]}, "run_times": ["starting structure from the learned potential PET-MAD, 2 runs (96 to 108 atoms): 68 to 80 s each on 16 vCPUs (AMD EPYC).", "r²SCAN+rVV10 relaxation in our DFT code, 2 runs (96 to 108 atoms): 318 to 988 s each on 60 vCPUs (AMD EPYC, Intel Xeon).", "r²SCAN+rVV10 single point in our DFT code, 2 runs (96 to 108 atoms): 113 to 141 s each on 60 vCPUs (AMD EPYC).", "r²SCAN+rVV10 single points on the whole and its two parts in our DFT code, 2 runs (96 to 108 atoms): 165 to 435 s each on 60 vCPUs (AMD EPYC, Intel Xeon).", "single point in r²SCAN+rVV10, in our DFT code, 2 runs (48 to 60 atoms): 59 to 149 s each on 16 vCPUs (Intel Xeon)."]}